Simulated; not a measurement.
{"formula": "K2TlAuCl6", "space_group": "P-1", "property": "band gap", "method": {"name": "HSE06, without phonons or spin–orbit coupling, but for the values that name the coupling", "program": "dft", "known_error": "In our tests on 150 semiconductors to which it gave 1 to 4 eV, HSE06 missed the measured gap by 0.3 eV on average, and was up to about 1 eV too narrow in ionic ones."}, "notes": ["HSE06's band edges were sought on its k-mesh, at points where the ground state's bands lie at or near their edges, and where its own levels pointed to a narrower gap. So a place that symmetry doesn't fix is usually taken from those bands, and is only rough.", "The change that spin–orbit coupling makes to the gap is from HSE06 made self-consistent with it.", "In our tests on five halides of Tl or Pb, HSE06's gap with the coupling was 0.4 to 1.0 eV narrower than the measured one.", "Coordinates of k are in the reciprocal axes of the conventional cell."], "values": {"band_gap_eV": 1.28, "gap_type": "indirect", "valence_top_at": "zone-boundary point k = (0.5, 0, 0)", "conduction_bottom_at": "near k = (0.29, −0.29, 0.1)", "least_direct_gap_eV": 1.81, "least_direct_gap_at": "near k = (0.3, −0.3, 0.13)", "band_gap_with_spin_orbit_eV": 1.19, "least_direct_gap_with_spin_orbit_eV": 1.7}, "structure": {"cell": {"a": 6.822, "b": 6.888, "c": 7.628, "alpha": 96.4, "beta": 112.96, "gamma": 115.6}, "sites": [["K", "2i", 0.4861, 0.72, 0.2296], ["Tl", "1a", 0, 0, 0], ["Au", "1g", 0, 0.5, 0.5], ["Cl", "2i", 0.0292, 0.2979, 0.8245], ["Cl", "2i", 0.1392, 0.295, 0.3728], ["Cl", "2i", 0.4721, 0.1813, 0.1655]], "relaxed_in": "r²SCAN+rVV10", "starting_structure": "a calculated one from the Alexandria database"}, "ground_state": {"method": "r²SCAN+rVV10", "program": "dft", "energy_above_hull_meV_per_atom": 63, "band_gap_eV": 0.7, "band_gap_with_spin_orbit_eV": 0.62, "magnetic_order": "none"}, "run_times": {"this_property": ["HSE06 single point with band energies (10 atoms, 4×4×4 k-mesh, bands at 2 k-points): 31 s on 32 vCPUs (Intel Xeon).", "HSE06 single point with band energies (10 atoms, 18 k-points, bands at 4 k-points): 24 s on 16 vCPUs (Intel Xeon).", "HSE06+SOC single point with band energies (10 atoms, 18 k-points, bands at 4 k-points): 47 s on 16 vCPUs (AMD EPYC).", "Together these used 35 vCPU-minutes."]}}